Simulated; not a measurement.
{"formula": "Ge0.5Sn0.5", "space_group": "Fd-3m", "property": "random alloy", "of": {"alloy": "Ge1-xSnx", "x": 0.5}, "method": {"name": "r²SCAN on a special quasirandom cell of 90 atoms, at 0 K and without the entropy of mixing; the gap is HSE06's without spin–orbit coupling, self-consistent on one k-point, plus what a dense mesh adds in the end members, and with degenerate band edges averaged", "program": "The DFT code, and icet 4.0 for the arrangement", "known_error": "In our tests on 14 alloys of tetrahedral semiconductors, the gap (with spin–orbit coupling, where that was calculated) was on average 0.2 eV narrower than the measured one (mostly at low temperature); outside the nitrides the bowing was on average 0.1 eV off, and usually too small; and six alloys' interaction parameters lay on average 0.03 eV from those fitted to phase diagrams, usually above."}, "notes": ["Sn's gap counts as negative, since its bands are inverted.", "The distances are means over each shared site's 4 nearest atoms."], "structure": {"origin_choice": 2, "cell": {"a": 6.126}, "sites": [[{"Ge": 0.5, "Sn": 0.5}, "8a", 0.125, 0.125, 0.125]], "relaxed_in": "r²SCAN", "starting_structure": "one between the relaxed Ge and Sn, both begun in the structure of Ge, which is a measured one from the Crystallography Open Database"}, "values": {"band_gap_eV": 0, "band_gap_with_spin_orbit_eV": 0, "bowing_at_this_x_eV": 1.69, "end_members_gaps_in_this_structure_eV": {"Ge": 0.77, "Sn": -0.41}, "mixing_energy_meV_per_atom": 54.0, "interaction_parameter_eV_per_shared_site": 0.216, "formation_energy_eV_per_atom": 0.054, "density_g_per_cm3": 5.53, "volume_Å3_per_atom": 28.74, "volume_above_vegards_law_percent": 0.3, "mean_nearest_neighbour_distances_Å": {"Ge–Ge": 2.51, "Ge–Sn": 2.66, "Sn–Sn": 2.8}}, "ground_state": {"method": "r²SCAN", "program": "dft", "energy_above_hull_meV_per_atom": 54}, "notes_on_the_results": {"notes": ["The bands are inverted, the s-like level lying 0.24 eV below the p-like top.", "With the coupling the bands are inverted, the s-like level lying 0.39 eV below the p-like top.", "The structure is the supercell's average, in Ge's symmetry, and the atoms lie up to 0.29 Å from its sites. A learned potential took the relaxation's first steps, and DFT finished it.", "The formation energy is relative to diamond Ge and grey Sn.", "Another structure of this formula, one built by analogy with a form of GeSi, in space group F-43m, lies 24 meV per atom below the crystal. That structure has a formation energy of 0.030 eV per atom and 28.6 Å³ per atom, and is listed with 2 atoms in its primitive cell. On its own mesh of k-points, that structure's gap is zero in r²SCAN."]}, "run_times": {"this_property": ["r²SCAN single point, 5 runs (2 atoms): from 1 s (9×9×9 k-mesh) to 9 s (360 k-points) on 4 vCPUs, summing to 22 s.", "r²SCAN relaxation, 3 runs (2 atoms): from 2 s (7×7×7 k-mesh, 4 steps) to 13 s (14×14×14 k-mesh, 2 steps) on 4 vCPUs, summing to 19 s.", "r²SCAN relaxation (90 atoms, 2×2×2 k-mesh, 4 steps): 27 min on 16 vCPUs (AMD EPYC).", "r²SCAN single point with band energies, 9 runs (2 atoms): from 1 s (9×9×9 k-mesh, bands at 9 k-points) to 4 s (45 k-points, bands at 3 k-points) on 4 vCPUs, summing to 26 s.", "r²SCAN single point with band energies (90 atoms, 1 k-point, bands at 5 k-points): 10 min on 16 vCPUs (AMD EPYC).", "The learned potential PET-MAD, relaxations of the shaken end members, with the choice of their supercell (90 atoms): 69 s on 4 vCPUs (AMD EPYC).", "HSE06 single point with band energies, 4 runs (2 atoms, bands at 3 k-points): from 14 s (45 k-points) to 18 s (6×6×6 k-mesh) on 16 vCPUs (AMD EPYC), summing to 64 s.", "icet and the learned potential PET-MAD, search for a special quasirandom structure, and its relaxation to start DFT from (90 atoms): 70 s on 4 vCPUs (AMD EPYC).", "r²SCAN+SOC single point with band energies, 2 runs (2 atoms, 45 k-points, bands at 3 k-points): 10 to 14 s each on 4 vCPUs (AMD EPYC).", "r²SCAN+SOC single point with band energies (90 atoms, 1 k-point, bands at 1 k-point): 12 min on 32 vCPUs (AMD EPYC).", "HSE06 single point with unfolded bands (90 atoms, 1 k-point, bands at 2 k-points): 74 min on 32 vCPUs (Intel Xeon).", "Together these used 56 vCPU-hours.", "Its runs, timed or not, include those on its pure end members."]}}